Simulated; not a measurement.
{"formula": "Ru3Ir", "space_group": "P6_3/mmc", "property": "optical response and colour of a metal", "method": {"name": "r²SCAN", "program": "dft", "known_error": "In our tests on 21 metals, its reflectance near 633 nm missed the measured one by 4 percentage points in the median, but by 19 to 28 in copper, TiN and AuAl₂, and in an earlier test by 38 in VN."}, "notes": ["The spectrum is that of independent particles, without local fields or spin–orbit coupling. The free electrons' damping isn't calculated, but taken as 0.1 eV. The transitions between bands are smeared by 0.1 eV, and their lifetimes, which would smooth peaks and dips, are left out.", "A reflectance is a flat surface's at normal incidence, and the colour is that of its mirror reflection in daylight. They and ε are means over polarisations. The film is free-standing and has that mean ε, and the sunlight is AM1.5G. The sphere is far smaller than the wavelength, and a value for a range is a mean over photon energy. The dip is the lowest clear local minimum from 390 to 750 nm, and its place is only rough.", "The lowest plasmon is taken as the first energy at which ε₁ rises through zero with an ε₂ under 2, or under 5 if that zero is sharp. The strongest peak of energy loss can lie far higher. Over 8 eV ε₁ often grazes zero, so the plasmon can be many eV wide, and another zero could have counted. Its energy hasn't been tested against measurement."], "values": {"unscreened_plasma_energy_of_free_electrons_eV": 8.28, "least_unscreened_plasma_energy_over_polarisations_eV": 8.02, "polarisation_of_plasmon_and_onset": "none, as they are those of the mean ε", "lowest_plasmon_eV": 10.77, "interband_onset_eV": null, "reflectance_percent": {"450 nm": 73, "550 nm": 70, "633 nm": 65, "650 nm": 65}, "permittivity_at_633_nm": {"ε1": 9.2, "ε2": 47}, "dip_in_reflectance": {"wavelength_nm": 670, "reflectance_percent": 64}, "interband_ε2": {"0.5 eV": 45, "0.75 eV": 39, "1 eV": 38, "1.25 eV": 35, "1.5 eV": 40, "2 eV": 48, "3 eV": 32, "5 eV": 8.8}, "colour_CIELAB": {"L*": 87, "a*": -3, "b*": -3, "C*": 4}, "sunlight_absorbed_by_an_opaque_piece_percent": 28, "daylight_through_a_10_nm_film_percent": 6, "width_of_hyperbolic_range_eV": 0.0, "absorption_of_a_small_sphere_in_water_um2_per_um3": {"400 to 700 nm": 5.5, "700 to 1350 nm": 3.1}, "mean_interband_ε2_from_800_to_2500_nm": 38}, "structure": {"cell": {"a": 5.425, "c": 4.285}, "sites": [["Ru", "6h", 0.8342, 0.6684, 0.25], ["Ir", "2c", "1/3", "2/3", 0.25]], "relaxed_in": "r²SCAN", "starting_structure": "a calculated one from the Materials Project"}, "ground_state": {"method": "r²SCAN", "program": "dft", "energy_above_hull_meV_per_atom": 0, "magnetic_order": "none"}, "notes_on_the_results": {"notes": ["The free electrons' plasma energy is 8.28 eV (8.0 across c and 8.8 along c). The mean ε₁ first rises through zero at 1.51 eV, but with an ε₂ of 42 that is too damped to count as a plasmon. The lowest zero that is sharp, or has little loss, is the plasmon at 10.77 eV.", "Up to 8 eV, the mean ε₂ of the transitions between bands has a local peak of 59 at 2.3 eV. It is already over 1 at 0.3 eV, the lowest energy that is looked at, so no onset is given. A clear window, in which it stays under 1 just above the plasmon, is looked for only where the plasmon lies under 5 eV.", "At 633 nm, by axis, ε is 20 + 46i across c and −11 + 47i along c. Depending on the polarisation, it reflects 63% across c and 70% along c, a contrast of 8 points by the unrounded values.", "The absorption of a small sphere of it in water has no strong, clear peak between 0.5 and 5 eV, but rises to 35 μm² per μm³ by 5 eV. The sphere's plasmon needs ε₁ near −3.5 and a small ε₂.", "From 1.26 eV to 2.33 eV, ε₁ is negative for one polarisation and positive for another. But to count as hyperbolic it has to be larger in size than ε₂ in both, and no such range is 0.05 eV wide. Within that stretch it comes nearest at 1.74 eV, where ε is 13 + 40i across c and −15 + 48i along c."]}, "run_times": {"this_property": ["r²SCAN single point with independent-particle optics (8 atoms, 640 k-points, 75 empty bands): 14 min on 4 vCPUs (AMD EPYC)."]}}